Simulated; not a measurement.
{"formula": "CoAuS2", "space_group": "R-3m", "property": "band gap", "method": {"name": "HSE06, without phonons or spin–orbit coupling, but for the values that name the coupling", "program": "dft", "known_error": "In our tests on eight compounds of Cr, Fe, Co or Ni without moments, HSE06's gap was always wider than the measured one, by 0.5 to 2.3 eV, about as much as it lay above plain r²SCAN's."}, "notes": ["If this gap lies between the filled and the empty d levels of Co, HSE06 may overstate it, since in pyrite it sets such levels over 1 eV farther apart than GW does (Zhang and Jiang, 2021, Front. Chem. 9, 747972).", "HSE06's band edges were sought on its k-mesh, at points where the ground state's bands lie at or near their edges, and where its own levels pointed to a narrower gap. So a place that symmetry doesn't fix is usually taken from those bands, and is only rough.", "The change that spin–orbit coupling makes to the gap is from HSE06 made self-consistent with it.", "Coordinates of k are in the reciprocal axes of the conventional cell."], "values": {"band_gap_eV": 1.29, "gap_type": "indirect", "valence_top_at": "zone-boundary point k = (0, 0, 1.5)", "conduction_bottom_at": "near k = (0, 0.33, 0.87)", "least_direct_gap_eV": 2.7, "least_direct_gap_at": "near k = (0, 0.25, 1.25)", "band_gap_with_spin_orbit_eV": 1.19, "least_direct_gap_with_spin_orbit_eV": 2.69}, "structure": {"cell": {"a": 3.358, "c": 20.704}, "sites": [["Co", "3a", 0, 0, 0], ["Au", "3b", 0, 0, 0.5], ["S", "6c", 0, 0, 0.3883]], "relaxed_in": "r²SCAN", "starting_structure": "a guess, made by putting other elements into a known structure and scaling its cell"}, "ground_state": {"method": "r²SCAN", "program": "dft", "energy_above_hull_meV_per_atom": 0, "band_gap_eV": 0.57, "band_gap_with_spin_orbit_eV": 0.47, "magnetic_order": "none"}, "notes_on_the_results": {"notes": ["The remaining notes are on the crystal's structure and ground state.", "The crystal's relaxation began in space group P2_1/m with 8 atoms in the primitive cell, and ended within 0.03 Å of the higher symmetry of space group R-3m."]}, "run_times": {"this_property": ["HSE06 single point with band energies, 2 runs (4 atoms): 6 s (50 k-points, bands at 2 k-points) and 10 s (256 k-points, bands at 3 k-points) on 16 vCPUs (AMD EPYC).", "HSE06+SOC single point with band energies (4 atoms, 50 k-points, bands at 2 k-points): 19 s on 16 vCPUs (AMD EPYC).", "Together these used 9.3 vCPU-minutes."]}}